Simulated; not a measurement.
{"subject": "A step of wet etching: the Si–Si bond of Si(OSiH₃)₃–SiH₃, attacked in water by HO₂⁻, as an oxidant, with 3 further water molecules", "context": "The cluster is a free molecule that stands for one site of silicon under its native oxide, with no lattice to hold it. The etchant is met in the SC-1 clean. Clusters and etchants are crossed systematically, so this needn't be a workable etch, and one step's rate isn't a film's etch rate.", "cluster_smiles": "[SiH3]O[Si:1](O[SiH3])(O[SiH3])[SiH3:2]", "etchant_smiles": "[O-:3][OH:4]", "numbered_atoms": "1 is the centre, 2 leaves it, and 3 or an atom like it attacks, and parts from 4. Protons on N, O, S and halogens are free to move, so the names are of the starting forms.", "total_charge": -1, "method": {"search": "A learned potential (OrbMol-v2), with a correction for the solvent that we fitted to DFT, searched at random for the complexes, intermediates and saddles, with protons passing directly or by way of the other molecules. It kept only paths on which the named etchant breaks the named bond, though a water may bind the centre too, and which leave the cluster's other bonds whole. So an attack by another of the molecules, on another bond or on a capping group may be faster. Most of that search ran on a quicker network that we taught to copy the potential, which then refined the lowest. All structures are closed shells, so no path by way of radicals, or of the solid's own electrons and holes, was searched.", "structures_and_vibrations": "B3LYP-D4 in PySCF, in a C-PCM continuum of water with SMD's radii (but at least 2 Å for metals), then converged the lowest candidates, followed each saddle downhill to both its ends by relaxations in short steps, and gave the vibrations, by differences of its forces. Its basis is def2-SVP on H to F, and def2-TZVP on heavier atoms without the main groups' f functions, with diffuse functions on N, chalcogens and halogens. Every structure, vibration and energy here is from DFT or beyond. ", "energies": "Final energies are single points by PySCF, in the def2-TZVPD basis with density fitting, in SMD's continuum of water at 25 °C, with SMD18's radii for Br and I and at least 2 Å for each metal. Elements past Kr have def2's scalar-relativistic core potentials, and there is no other relativity, no spin–orbit coupling and no counterpoise correction. The second continuum is C-PCM, with 1.2 times the van der Waals radii (1.32 Å for H, and at least 2.4 Å for metals) and no surface tensions. The values in a vacuum are on the same structures. There most ions with two or more negative charges don't bind their last electrons, which only the basis holds in. CCSD(T) is a composite estimate of its basis limit in a vacuum, with ωB97M-V's solvation energy added: Hartree–Fock in quadruple zeta, MP2's correlation extrapolated from triple and quadruple zeta (both by PySCF), and Psi4's DLPNO-CCSD(T) less its local MP2 in triple zeta, with its normal cut-offs, but for a tight one on pairs and looser ones on triples. The bases are jun-cc-pV(n+d)Z for H, B to F and Al to Cl, cc-pwCVnZ for the d block, and aug-cc-pwCVnZ less its highest diffuse shell for the heavier p block, with core potentials from Cu on. The d block's outer cores and the heavier p block's d shells are correlated, and other cores are frozen. On 14 small reactions of ours, the local approximation was 0.014 eV (0.6% of their mean size) from canonical CCSD(T) on average, and at most 0.04 eV (3%), and bound every complex a little too weakly.", "charges_and_bond_orders": "Charges, Wiberg's bond orders (both in intrinsic atomic orbitals) and frontier levels are ωB97M-V's in SMD. Atoms are numbered by their lines in that point's own structure, and angles are in degrees.", "free_energies": "A free energy adds to each method's energy the zero-point and thermal terms of a rigid rotor and harmonic oscillator, with Grimme's free-rotor entropy for soft modes, at 1 mol/L. Each state is the lowest arrangement that was found for it, with no symmetry number or entropy of conformers, so values are for one bond. Changes of conformer and of hydrogen bonds, the moves of protons away from an intermediate's centre or within the reactants' and products' complexes, and a metal's uptake of water are all taken to be fast.", "barriers_and_rates": "The barrier is the largest rise in free energy along the path, from the separate reactants, their complex, or any intermediate that is reached before that rise's top. B3LYP-D4, with estimated thermal terms, judges which minima off the path are so reached. But where such a minimum seemed deep enough to raise the barrier, and its way in lay within about 30 kJ/mol of that top, ωB97M-V at 25 °C settles it for all methods. Every method's barrier is along the path that is lowest by ωB97M-V, which needn't be its own lowest. Rates are Eyring's, with no tunnelling or recrossing. The continuum is that of pure water at 25 °C at every temperature, which is a rough stand-in for a hot or concentrated bath, and its own entropy is counted in the energy. Bringing molecules together costs a gas's entropy here, so a barrier from the separate reactants probably grows too fast with temperature, by roughly 15 kJ/mol in 100 K, and these rates give no reliable activation energy."}, "known_errors": "These calculations missed their check against measurements, in every method. On 31 measured rates of molecules in water, ωB97M-V's barriers are 13 kJ/mol (17%) off on average, which is over a hundredfold in rate. It orders 49 of 53 clearly different pairs of molecules' rates rightly, but its differences are about as far off as the measured ones are large. Against 19 etch rates of Si, Ge and their compounds, each taken as one site's barrier, it's 27 kJ/mol (30%) off, and orders only 16 of 21 clear pairs rightly, so it doesn't predict selectivities. Its 22 activation energies are 30 kJ/mol (51%) too low on average. No molecule tested an oxidation, fluoride's attack on Si, or any bond of Si or Ge but Si–O, and nothing tested HfO₂, ZrO₂, a low-k film or any III–V compound but AlN. For Si–Si and Si–H bonds, ωB97M-V's barriers are 4 kJ/mol (5%) off on average against five etch rates of silicon, in baths with no oxidant. In our oxidations by peroxides, ωB97M-V is on average 14 kJ/mol (about 12% of the barrier) above CCSD(T) at 100 highest saddles whose O–O is over 1.7 Å, by up to 49, but on average level with it at 292 shorter ones. So a barrier with a long O–O is probably too high, and its choice between two mechanisms with unlike O–O lengths is unreliable. The products' complex is the lowest oxidised form that was found, which may lie further steps beyond the last saddle. In our own tests, three new searches in place of the one, with an earlier and less thorough way of following them up, moved 102 barriers by 4 kJ/mol (6%) on average, 13 of them by over 10, and by at most 26. Converging and vibrating the structures again in a triple-zeta basis on every atom moved 21 smaller cases' barriers by 1.2 kJ/mol (1.4%) on average, and by at most 4. The forces leave out the grid's response. Adding it, on a finer grid, moved 34 structures' free energies by 0.3 kJ/mol on average (0.4% of a typical barrier), and by at most 3.", "separate_reactants": {"about": "The zero of every level is the cluster alone at 1 mol/L, and the etchant together with its waters at 1 mol/L, each in the continuum. The etchant's waters are arranged as in a further search, for forms with fewer hydrogen bonds, whose softer vibrations lower the free energy. ", "cluster": {"centre": "Si3", "centre's_charge": 1.52, "centre's_neighbours": [{"atoms": "Si3–Si4", "group": "SiH₃, which leaves", "length_ang": 2.328, "bond_order": 0.92, "charge": 0.35}, {"atoms": "Si3–O2", "group": "O(Si)", "length_ang": 1.635, "bond_order": 0.73, "charge": -1.01, "hydrogen_bonds_accepted": 0, "angle_from_the_leaving_atom": 110}, {"atoms": "Si3–O5", "group": "O(Si)", "length_ang": 1.635, "bond_order": 0.73, "charge": -1.01, "hydrogen_bonds_accepted": 0, "angle_from_the_leaving_atom": 110}, {"atoms": "Si3–O7", "group": "O(Si)", "length_ang": 1.635, "bond_order": 0.73, "charge": -1.01, "hydrogen_bonds_accepted": 0, "angle_from_the_leaving_atom": 110}], "highest_filled_eV": -10.285, "lowest_empty_eV": 0.799, "imaginary_modes_counted_as_real_per_cm": ["11i"]}, "etchant_with_its_waters": {"molecules": "HO₂⁻ + 3 H₂O", "highest_filled_eV": -8.871, "imaginary_modes_counted_as_real_per_cm": ["54i"]}}, "mechanism": "oxidation in several steps", "lowest_path_found": [{"point": "the reactants' complex", "molecules": "Si₅H₁₂O₃ + HO₂⁻ + 3 H₂O", "free_energy_at_25_C_kJ_per_mol": {"ωB97M-V": 42.3, "PBE0-D3(BJ)": 44.0, "r²SCAN-D4": 38.0, "LC-ωPBE-D3(BJ)": 46.0, "ωB97M-V in C-PCM": 47.3}, "energy_without_thermal_terms_by_ωB97M-V_kJ_per_mol": -31.4, "centre": "Si3", "centre's_charge": 1.52, "centre's_neighbours": [{"atoms": "Si3–Si8", "group": "SiH₃, which leaves", "length_ang": 2.336, "bond_order": 0.9, "charge": 0.32}, {"atoms": "Si3–O2", "group": "O(Si)", "length_ang": 1.634, "bond_order": 0.73, "charge": -1.0, "hydrogen_bonds_accepted": 1, "angle_from_the_leaving_atom": 111}, {"atoms": "Si3–O4", "group": "O(Si)", "length_ang": 1.635, "bond_order": 0.73, "charge": -1.0, "hydrogen_bonds_accepted": 1, "angle_from_the_leaving_atom": 112}, {"atoms": "Si3–O6", "group": "O(Si)", "length_ang": 1.64, "bond_order": 0.72, "charge": -1.0, "hydrogen_bonds_accepted": 1, "angle_from_the_leaving_atom": 112}]}, {"point": "held point 1", "what": "No lower saddle was found for this part, in which Si3–O9 forms. In its place this is the structure relaxed with Si3–O9 held apart, from which DFT falls to the bonded side when it's let go.", "force_left_on_that_bond_eV_per_ang": 0.09, "free_energy_at_25_C_kJ_per_mol": {"ωB97M-V": 49.8, "PBE0-D3(BJ)": 52.9, "r²SCAN-D4": 46.0, "LC-ωPBE-D3(BJ)": 54.9, "ωB97M-V in C-PCM": 50.4}, "energy_without_thermal_terms_by_ωB97M-V_kJ_per_mol": -26.6, "centre": "Si3", "centre's_charge": 1.51, "centre's_neighbours": [{"atoms": "Si3–Si8", "group": "SiH₃, which leaves", "length_ang": 2.335, "bond_order": 0.91, "charge": 0.34}, {"atoms": "Si3–O2", "group": "O(Si)", "length_ang": 1.635, "bond_order": 0.72, "charge": -1.01, "hydrogen_bonds_accepted": 0, "angle_from_the_leaving_atom": 113}, {"atoms": "Si3–O4", "group": "O(Si)", "length_ang": 1.639, "bond_order": 0.73, "charge": -1.01, "hydrogen_bonds_accepted": 0, "angle_from_the_leaving_atom": 111}, {"atoms": "Si3–O6", "group": "O(Si)", "length_ang": 1.644, "bond_order": 0.72, "charge": -1.0, "hydrogen_bonds_accepted": 1, "angle_from_the_leaving_atom": 111}, {"atoms": "Si3–O9", "group": "O(O)", "length_ang": 3.367, "bond_order": 0, "charge": -0.59, "hydrogen_bonds_accepted": 2, "angle_from_the_leaving_atom": 70}]}, {"point": "intermediate 1", "what": "an adduct", "molecules": "Si₅H₁₃O₅⁻ + 3 H₂O", "free_energy_at_25_C_kJ_per_mol": {"ωB97M-V": 12.2, "PBE0-D3(BJ)": 20.0, "r²SCAN-D4": 7.2, "LC-ωPBE-D3(BJ)": 25.9, "ωB97M-V in C-PCM": 1.6}, "energy_without_thermal_terms_by_ωB97M-V_kJ_per_mol": -82.2, "centre": "Si3", "centre's_charge": 1.51, "centre's_neighbours": [{"atoms": "Si3–Si8", "group": "SiH₃, which leaves", "length_ang": 2.363, "bond_order": 0.83, "charge": 0.28}, {"atoms": "Si3–O2", "group": "O(Si)", "length_ang": 1.697, "bond_order": 0.64, "charge": -0.99, "hydrogen_bonds_accepted": 1, "angle_from_the_leaving_atom": 122}, {"atoms": "Si3–O4", "group": "O(Si)", "length_ang": 1.774, "bond_order": 0.51, "charge": -1.03, "hydrogen_bonds_accepted": 0, "angle_from_the_leaving_atom": 86}, {"atoms": "Si3–O6", "group": "O(Si)", "length_ang": 1.671, "bond_order": 0.67, "charge": -1.0, "hydrogen_bonds_accepted": 0, "angle_from_the_leaving_atom": 125}, {"atoms": "Si3–O9", "group": "O(O)", "length_ang": 1.806, "bond_order": 0.52, "charge": -0.54, "hydrogen_bonds_accepted": 1, "angle_from_the_leaving_atom": 85}]}, {"point": "saddle 1", "what": "Between the two ends of its descents, Si8–O9 forms, Si3–Si8 breaks, O9–O10 breaks and H27 moves from O11 to O10.", "unstable_mode_per_cm": "464i", "that_mode_mostly_changes": ["O9–O10", "Si8–O9"], "free_energy_at_25_C_kJ_per_mol": {"ωB97M-V": 41.4, "PBE0-D3(BJ)": 36.1, "r²SCAN-D4": 2.0, "LC-ωPBE-D3(BJ)": 69.5, "ωB97M-V in C-PCM": 34.8}, "energy_without_thermal_terms_by_ωB97M-V_kJ_per_mol": -45.6, "centre": "Si3", "centre's_charge": 1.59, "centre's_neighbours": [{"atoms": "Si3–Si8", "group": "SiH₃(O), which leaves", "length_ang": 2.461, "bond_order": 0.63, "charge": 0.35}, {"atoms": "Si3–O2", "group": "O(Si)", "length_ang": 1.673, "bond_order": 0.67, "charge": -1.01, "hydrogen_bonds_accepted": 0, "angle_from_the_leaving_atom": 125}, {"atoms": "Si3–O4", "group": "O(Si)", "length_ang": 1.685, "bond_order": 0.65, "charge": -1.0, "hydrogen_bonds_accepted": 1, "angle_from_the_leaving_atom": 123}, {"atoms": "Si3–O6", "group": "O(Si)", "length_ang": 1.718, "bond_order": 0.56, "charge": -1.02, "hydrogen_bonds_accepted": 0, "angle_from_the_leaving_atom": 94}, {"atoms": "Si3–O9", "group": "O(O)(Si)", "length_ang": 1.729, "bond_order": 0.63, "charge": -0.59, "hydrogen_bonds_accepted": 0, "angle_from_the_leaving_atom": 65}], "other_changing_bonds": [{"atoms": "Si8–O9", "length_ang": 2.331, "bond_order": 0.23}, {"atoms": "O9–O10", "length_ang": 1.651, "bond_order": 0.74}]}, {"point": "the products' complex", "molecules": "Si₄H₉O₄⁻ + SiH₄O + 3 H₂O", "free_energy_at_25_C_kJ_per_mol": {"ωB97M-V": -538.5, "PBE0-D3(BJ)": -515.9, "r²SCAN-D4": -533.2, "LC-ωPBE-D3(BJ)": -525.3, "ωB97M-V in C-PCM": -542.6}, "energy_without_thermal_terms_by_ωB97M-V_kJ_per_mol": -620.6, "centre": "Si3", "centre's_charge": 1.88, "centre's_neighbours": [{"atoms": "Si3–Si8", "group": "SiH₃(O), which leaves", "length_ang": 3.979, "bond_order": 0, "charge": 1.02}, {"atoms": "Si3–O2", "group": "O(Si)", "length_ang": 1.643, "bond_order": 0.69, "charge": -1.02, "hydrogen_bonds_accepted": 0}, {"atoms": "Si3–O4", "group": "O(Si)", "length_ang": 1.64, "bond_order": 0.69, "charge": -1.02, "hydrogen_bonds_accepted": 0}, {"atoms": "Si3–O6", "group": "O(Si)", "length_ang": 1.639, "bond_order": 0.7, "charge": -1.01, "hydrogen_bonds_accepted": 0}, {"atoms": "Si3–O9", "group": "O", "length_ang": 1.588, "bond_order": 0.91, "charge": -1.02, "hydrogen_bonds_accepted": 3}]}], "barrier": {"at_25_C_kJ_per_mol": {"ωB97M-V": 49.8, "PBE0-D3(BJ)": 52.9, "r²SCAN-D4": 46.0, "LC-ωPBE-D3(BJ)": 69.5, "ωB97M-V in C-PCM": 50.4}, "range_over_the_methods_kJ_per_mol": 23.5, "that_range_as_percent_of_ωB97M-V's_barrier": 47, "by_ωB97M-V_it_runs": "from the separate reactants to held point 1", "its_parts_by_ωB97M-V_kJ_per_mol": {"energy_in_a_vacuum": -52.0, "the_continuum": 25.5, "zero_point_energy": 11.8, "thermal_enthalpy": -4.5, "minus_T_times_entropy": 69.1}, "the_same_rise_by_the_structures'_B3LYP-D4_kJ_per_mol": 49.3}, "rates": [{"celsius": 25, "barrier_by_ωB97M-V_kJ_per_mol": 49.8, "log10_of_the_rate_per_second_with_1_mol_per_L_of_etchant": {"ωB97M-V": 4.1, "PBE0-D3(BJ)": 3.5, "r²SCAN-D4": 4.7, "LC-ωPBE-D3(BJ)": 0.6, "ωB97M-V in C-PCM": 4.0}, "log10_of_the_dilute_rate_constant_from_the_separate_reactants_by_ωB97M-V_L_per_mol_s": 4.1}, {"celsius": 80, "barrier_by_ωB97M-V_kJ_per_mol": 61.9, "log10_of_the_rate_per_second_with_1_mol_per_L_of_etchant": {"ωB97M-V": 3.7, "PBE0-D3(BJ)": 3.2, "r²SCAN-D4": 4.3, "LC-ωPBE-D3(BJ)": 0.7, "ωB97M-V in C-PCM": 3.6}}], "net_reaction": {"about": "That bond's reaction with the neutral reagent, between separate molecules in the continuum with no explicit water, each at 1 mol/L but for water, which is pure. The path's own products may differ from these, as by taking up water. Against eight measured equilibria, ωB97M-V's net reactions are 28 kJ/mol (109%) too favourable for the four in which HF replaces a borate's OH, and 6 (47%) off on average for the rest.", "smiles": "OO + [SiH3]O[Si]([SiH3])(O[SiH3])O[SiH3] >> O + [SiH3]O[Si](O[SiH3])(O[SiH3])O[SiH3]", "free_energy_at_25_C_kJ_per_mol": {"ωB97M-V": -545.4, "PBE0-D3(BJ)": -519.8, "r²SCAN-D4": -536.3, "LC-ωPBE-D3(BJ)": -533.7, "CCSD(T)": -555.8, "ωB97M-V in C-PCM": -548.3}, "energy_without_thermal_terms_by_ωB97M-V_kJ_per_mol": -561.2}, "other_saddles_or_held_points": {"about": "These are the structures' own B3LYP-D4 energies, with no thermal terms, above the reactants' complex. None is on the paths above.", "list": [{"between": ["the reactants' complex", "an intermediate with the bond whole"], "is_a_saddle": true, "energy_kJ_per_mol": 6.5, "changing_bonds_ang": ["Si–O 2.47"]}, {"between": ["the reactants' complex", "an adduct"], "is_a_saddle": true, "energy_kJ_per_mol": 21.7, "changing_bonds_ang": ["Si–O 2.18", "O–H 1.35", "O–H 1.10"]}, {"between": ["intermediate 1", "an intermediate with the bond whole"], "is_a_saddle": true, "energy_kJ_per_mol": 24.1, "changing_bonds_ang": ["Si–O 2.69", "Si–O 2.44"]}, {"between": ["the products' complex", "an intermediate with the bond whole"], "is_a_saddle": true, "energy_kJ_per_mol": 27.0, "changing_bonds_ang": ["Si–Si 2.44", "Si–O 2.32", "O–O 1.62"]}]}, "starts_in_the_search": 8066, "doubts": ["Some of these results are doubtful; see the notes after them."], "series": ["Si–SiH₃, with SiH₃ or OSiH₃ on the centre, in which what changes is the number of OSiH₃ groups on the centre", "Si(OSiH₃)₃–SiH₃ with each etchant"], "structures_ang": {"the separate cluster": ["Si -0.172 -2.527 1.183", "O -0.719 -0.987 0.946", "Si -0.663 0.333 -0.017", "Si -2.732 1.400 -0.045", "O -0.246 -0.140 -1.525", "Si 0.985 -0.308 -2.612", "O 0.492 1.341 0.549", "Si 1.853 1.470 1.474", "H -1.317 -3.462 1.093", "H 0.439 -2.609 2.529", "H 0.837 -2.865 0.150", "H -2.665 2.615 -0.897", "H -3.118 1.797 1.334", "H -3.767 0.484 -0.592", "H 2.266 0.104 -1.988", "H 0.702 0.543 -3.791", "H 1.062 -1.728 -3.026", "H 2.901 2.148 0.678", "H 2.318 0.120 1.874", "H 1.544 2.272 2.681"], "the reactants' complex": ["Si 0.975 -0.628 3.075", "O 0.535 0.179 1.695", "Si -0.729 0.771 0.845", "O -1.764 -0.465 0.570", "Si -3.178 -0.858 -0.204", "O -0.152 1.245 -0.615", "Si 0.715 2.465 -1.341", "Si -1.765 2.535 1.972", "O 1.065 -1.851 -1.815", "O -0.063 -1.107 -2.380", "O 2.800 -1.857 -3.787", "O 0.009 -2.966 0.331", "O 2.692 -0.249 -0.455", "H 2.256 -1.313 2.804", "H -0.074 -1.609 3.437", "H 1.143 0.355 4.171", "H -3.200 -2.326 -0.373", "H -4.321 -0.420 0.630", "H -3.231 -0.183 -1.521", "H 1.264 1.934 -2.604", "H 1.798 2.918 -0.439", "H -0.205 3.593 -1.617", "H -2.048 2.135 3.375", "H -0.869 3.720 1.970", "H -3.040 2.884 1.294", "H -0.113 -0.315 -1.811", "H 3.338 -1.064 -3.653", "H 2.137 -1.851 -3.025", "H 0.420 -2.557 -0.493", "H -0.630 -2.299 0.625", "H 2.061 -0.826 -0.979", "H 2.172 0.012 0.321"], "held point 1": ["Si 0.121 -0.191 2.527", "O -0.044 0.707 1.154", "Si -0.987 1.134 -0.112", "O -1.492 2.668 0.167", "Si -1.272 3.982 1.141", "O -0.055 1.177 -1.465", "Si 1.035 2.196 -2.191", "Si -2.814 -0.293 -0.395", "O 0.064 -1.938 -1.005", "O 0.053 -1.578 -2.425", "O 2.583 -3.349 1.254", "O 0.774 -4.393 -0.640", "O 2.310 -0.972 -0.202", "H -0.233 -1.604 2.260", "H -0.770 0.351 3.581", "H 1.531 -0.093 2.966", "H -2.441 4.873 0.967", "H -1.165 3.555 2.556", "H -0.034 4.695 0.744", "H 1.614 1.468 -3.340", "H 2.098 2.564 -1.225", "H 0.342 3.420 -2.655", "H -4.070 0.482 -0.200", "H -2.842 -0.887 -1.753", "H -2.778 -1.369 0.627", "H -0.037 -0.608 -2.372", "H 2.580 -2.444 0.869", "H 1.953 -3.830 0.671", "H -0.007 -4.864 -0.315", "H 0.450 -3.445 -0.847", "H 1.395 -1.313 -0.521", "H 2.138 -0.100 0.179"], "intermediate 1": ["Si -1.842 -1.905 -1.130", "O -0.915 -0.585 -0.751", "Si 0.408 -0.529 0.311", "O 0.138 -2.214 0.798", "Si 1.143 -3.500 0.801", "O 1.851 -0.922 -0.434", "Si 3.170 -0.352 -1.208", "Si 0.159 -0.019 2.605", "O 0.637 1.249 0.095", "O 1.008 1.710 -1.247", "O -0.553 3.490 1.015", "O -2.833 3.465 -0.462", "O -1.556 1.692 -2.170", "H -2.639 -2.389 0.020", "H -2.784 -1.426 -2.174", "H -1.051 -3.017 -1.706", "H 1.520 -3.951 -0.565", "H 2.395 -3.236 1.560", "H 0.439 -4.628 1.468", "H 4.228 -1.389 -1.077", "H 2.915 -0.146 -2.654", "H 3.691 0.901 -0.607", "H -1.173 -0.498 3.080", "H 0.276 1.396 3.062", "H 1.176 -0.790 3.380", "H -3.543 3.033 0.037", "H -0.633 3.441 1.979", "H -0.119 2.637 0.749", "H -2.062 3.500 0.161", "H 0.119 1.818 -1.678", "H -1.501 0.856 -1.658", "H -2.070 2.308 -1.596"], "saddle 1": ["Si 0.389 1.821 2.540", "O 0.217 1.529 0.930", "Si -0.784 0.484 0.091", "O 0.072 -0.893 -0.367", "Si 0.563 -2.190 0.529", "O -1.476 -0.205 1.505", "Si -2.712 -0.945 2.264", "Si -2.957 1.093 -0.891", "O -0.699 1.296 -1.433", "O 0.758 1.633 -2.133", "O 2.955 1.046 -0.639", "O 0.866 -1.040 -3.061", "O 3.521 -1.156 -2.182", "H -0.879 2.288 3.152", "H 0.872 0.628 3.278", "H 1.402 2.897 2.673", "H 1.323 -1.757 1.726", "H 1.443 -3.003 -0.343", "H -0.588 -3.022 0.958", "H -2.164 -1.742 3.392", "H -3.449 -1.862 1.356", "H -3.671 0.047 2.814", "H -3.281 0.470 -2.204", "H -3.201 2.557 -1.012", "H -4.032 0.606 0.035", "H 0.818 0.817 -2.678", "H 2.114 1.309 -1.100", "H 2.671 0.789 0.250", "H 0.467 -1.082 -2.166", "H 1.827 -1.148 -2.879", "H 3.398 -0.366 -1.597", "H 4.218 -0.900 -2.805"], "the products' complex": ["Si -1.849 -2.310 -1.514", "O -1.815 -0.790 -0.891", "Si -0.822 0.391 -0.329", "O -1.228 0.630 1.241", "Si -2.451 0.559 2.336", "O -1.225 1.757 -1.141", "Si -0.687 2.895 -2.197", "Si 0.553 -2.221 2.339", "O 0.716 0.024 -0.478", "O 2.471 1.996 -0.147", "O 3.453 0.532 2.053", "O 1.489 -0.629 -2.966", "O 1.651 -1.529 1.324", "H -2.199 -2.245 -2.954", "H -2.881 -3.095 -0.796", "H -0.531 -2.971 -1.360", "H -2.940 -0.834 2.474", "H -1.931 1.035 3.637", "H -3.576 1.426 1.904", "H -1.828 3.319 -3.043", "H -0.167 4.069 -1.455", "H 0.388 2.343 -3.057", "H -0.662 -2.644 1.597", "H 1.195 -3.408 2.955", "H 0.135 -1.294 3.423", "H 1.809 1.266 -0.320", "H 3.055 1.995 -0.919", "H 2.878 -0.249 1.909", "H 1.294 0.170 -3.478", "H 1.212 -0.397 -2.038", "H 1.286 -0.916 0.585", "H 3.207 1.124 1.307"]}, "notes_on_the_results": {"doubts": ["The highest point of the climb is held point 1, and no saddle, so the barrier is only a rough one."]}, "run_times": ["search by a learned potential (OrbMol-v2) plus a model of solvation (32 atoms): 836 s on 32 vCPUs (AMD EPYC).", "convergence of saddles, with the descents to their ends, by B3LYP-D4 in C-PCM water, in PySCF, 6 runs (32 atoms): 812 to 1,815 s each on 16 vCPUs (AMD EPYC, Intel Xeon).", "relaxation of the lowest candidates by B3LYP-D4 in C-PCM water, in PySCF, 3 runs (32 atoms): 535 to 723 s each on 16 vCPUs (AMD EPYC, Intel Xeon).", "vibrations by B3LYP-D4 in C-PCM water, in PySCF, 5 runs (32 atoms): 866 to 1,297 s each on 32 vCPUs (AMD EPYC, Intel Xeon).", "def2-TZVPD single points in PySCF, in four functionals in SMD water, and in ωB97M-V also in C-PCM and a vacuum, 7 runs (32 atoms): 698 to 1,288 s each on 8 vCPUs (AMD EPYC).", "search by a learned potential (OrbMol-v2) plus a model of solvation, 3 runs (12 to 21 atoms): 221 to 329 s each on 16 vCPUs (AMD EPYC, Intel Xeon).", "relaxation of the lowest candidates by B3LYP-D4 in C-PCM water, in PySCF, 2 runs (20 to 21 atoms): 324 to 409 s each on 8 vCPUs (AMD EPYC).", "vibrations by B3LYP-D4 in C-PCM water, in PySCF, 2 runs (20 to 21 atoms): 345 to 614 s each on 16 vCPUs (AMD EPYC).", "relaxation of the lowest candidates by B3LYP-D4 in C-PCM water, in PySCF, 3 runs (3 to 12 atoms): 17 to 139 s each on 4 vCPUs (AMD EPYC).", "vibrations by B3LYP-D4 in C-PCM water, in PySCF, 3 runs (3 to 12 atoms): 7 to 170 s each on 4 vCPUs (AMD EPYC).", "search by a learned potential (OrbMol-v2) plus a model of solvation, 2 runs (3 to 4 atoms): 10 to 60 s each on 4 vCPUs (AMD EPYC).", "def2-TZVPD single points in PySCF, in four functionals in SMD water, and in ωB97M-V also in C-PCM and a vacuum, 5 runs (3 to 21 atoms): 18 to 406 s each on 4 vCPUs (AMD EPYC, Intel Xeon)."]}